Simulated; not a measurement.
{"series": "dissociative adsorption, as the face changes (reaction: SiF₄(g) → SiF₃* + F*; crystal: 4H-SiC; cover of the other sites: H; site: an atom of a step's edge and the lower terrace's nearest)", "what_changes": "the face", "about": "These values are gathered from the members' own records, and the series may have further members that aren't given here. A pair of members is compared in the methods that have both. The methods disagree on it if two put it in opposite orders, each by more than any stated margin, and it's otherwise too close to tell if one is within that margin. Signs are counted likewise. A percentage is null where the mean size is within the margin. Agreement between methods doesn't show that they're right.", "quantities": [{"quantity": "the adsorption energy, in eV", "methods_and_checks": ["Plane-wave PAW DFT on slabs in the DFT code, with no zero-point terms. A learned potential proposed the structures, r²SCAN+rVV10 converged them, and any other method is a single point on those. This sort of step missed our check against measurements. Against 3 measured activation energies of hydrides' and HCl's sticking on Si(001) and Ge(001), with zero-point terms added and the lowest of our mechanisms for each, r²SCAN+rVV10 was off by 0.33 eV on average (98% of their mean size), and too low in each. On the same structures the error was 0.26 eV (77%) in HSE06-D3(BJ), 0.21 eV (62%) in rev-vdW-DF2, 0.19 eV (57%) in RPBE. An apparent activation energy of sticking is only a rough measure of the saddle's energy from the gas. RPBE has no dispersion term, so can put a state that dispersion binds, as it does a large adsorbed molecule, far too high. The methods' agreement is therefore also counted without it."], "members": [{"member": "(000-1) with bilayer steps, at an atom of a step's edge and the lower terrace's nearest (bare Si and bare C)", "note": "Its own record lists a doubt. Its reaction energy is for the product in which SiF₃ goes to the C atom and F to the Si atom, and its other values are for a path on which SiF₃ goes to the Si atom and F to the C atom.", "r²SCAN+rVV10": -0.32, "HSE06-D3(BJ)": -0.37, "rev-vdW-DF2": -0.27, "RPBE": 0.11}, {"member": "(0001) with bilayer steps, at an atom of a step's edge and the lower terrace's nearest (bare C and bare Si)", "note": "Its own record lists a doubt.", "r²SCAN+rVV10": -0.26, "HSE06-D3(BJ)": -0.29, "rev-vdW-DF2": -0.21, "RPBE": 0.13}], "agreement": {"margin": 0.03, "all methods but RPBE": {"on_each_member's_sign": {"agree": 2, "disagree": 0}, "on_each_pair's_order": {"agree": 1, "disagree": 0}}, "all methods": {"on_each_member's_sign": {"agree": 0, "disagree": 2}, "on_each_pair's_order": {"agree": 0, "disagree": 0, "too_close_to_tell": 1}}, "HSE06-D3(BJ) against r²SCAN+rVV10": {"on_each_member's_sign": {"agree": 2, "disagree": 0}, "on_each_pair's_order": {"agree": 1, "disagree": 0}, "mean_difference": -0.04, "mean_absolute_difference_as_percent_of_the_mean_size": 13.8, "mean_absolute_difference_in_changes_between_members_as_percent_of_their_mean_size": 33.3}, "rev-vdW-DF2 against r²SCAN+rVV10": {"on_each_member's_sign": {"agree": 2, "disagree": 0}, "on_each_pair's_order": {"agree": 1, "disagree": 0}, "mean_difference": 0.05, "mean_absolute_difference_as_percent_of_the_mean_size": 17.2, "mean_absolute_difference_in_changes_between_members_as_percent_of_their_mean_size": 0.0}, "RPBE against r²SCAN+rVV10": {"on_each_member's_sign": {"agree": 0, "disagree": 2}, "on_each_pair's_order": {"agree": 0, "disagree": 0, "too_close_to_tell": 1}, "mean_difference": 0.41, "mean_absolute_difference_as_percent_of_the_mean_size": 141.4, "mean_absolute_difference_in_changes_between_members_as_percent_of_their_mean_size": 66.7}}}, {"quantity": "the reaction energy, in eV", "methods_and_checks": ["Plane-wave PAW DFT on slabs in the DFT code, with no zero-point terms. A learned potential proposed the structures, r²SCAN+rVV10 converged them, and any other method is a single point on those. This sort of step missed our check against measurements. Against 3 measured activation energies of hydrides' and HCl's sticking on Si(001) and Ge(001), with zero-point terms added and the lowest of our mechanisms for each, r²SCAN+rVV10 was off by 0.33 eV on average (98% of their mean size), and too low in each. On the same structures the error was 0.26 eV (77%) in HSE06-D3(BJ), 0.21 eV (62%) in rev-vdW-DF2, 0.19 eV (57%) in RPBE. An apparent activation energy of sticking is only a rough measure of the saddle's energy from the gas. RPBE has no dispersion term, so can put a state that dispersion binds, as it does a large adsorbed molecule, far too high. The methods' agreement is therefore also counted without it."], "members": [{"member": "(000-1) with bilayer steps, at an atom of a step's edge and the lower terrace's nearest (bare Si and bare C)", "note": "Its own record lists a doubt. Its reaction energy is for the product in which SiF₃ goes to the C atom and F to the Si atom, and its other values are for a path on which SiF₃ goes to the Si atom and F to the C atom.", "r²SCAN+rVV10": -2.85, "HSE06-D3(BJ)": -3.07, "rev-vdW-DF2": -2.67, "RPBE": -1.49}, {"member": "(0001) with bilayer steps, at an atom of a step's edge and the lower terrace's nearest (bare C and bare Si)", "note": "Its own record lists a doubt.", "r²SCAN+rVV10": -3.27, "HSE06-D3(BJ)": -3.48, "rev-vdW-DF2": -3.14, "RPBE": -2.19}], "agreement": {"margin": 0.03, "all methods but RPBE": {"on_each_member's_sign": {"agree": 2, "disagree": 0}, "on_each_pair's_order": {"agree": 1, "disagree": 0}}, "all methods": {"on_each_member's_sign": {"agree": 2, "disagree": 0}, "on_each_pair's_order": {"agree": 1, "disagree": 0}}, "HSE06-D3(BJ) against r²SCAN+rVV10": {"on_each_member's_sign": {"agree": 2, "disagree": 0}, "on_each_pair's_order": {"agree": 1, "disagree": 0}, "mean_difference": -0.215, "mean_absolute_difference_as_percent_of_the_mean_size": 7.0, "mean_absolute_difference_in_changes_between_members_as_percent_of_their_mean_size": 2.4}, "rev-vdW-DF2 against r²SCAN+rVV10": {"on_each_member's_sign": {"agree": 2, "disagree": 0}, "on_each_pair's_order": {"agree": 1, "disagree": 0}, "mean_difference": 0.155, "mean_absolute_difference_as_percent_of_the_mean_size": 5.1, "mean_absolute_difference_in_changes_between_members_as_percent_of_their_mean_size": 11.9}, "RPBE against r²SCAN+rVV10": {"on_each_member's_sign": {"agree": 2, "disagree": 0}, "on_each_pair's_order": {"agree": 1, "disagree": 0}, "mean_difference": 1.22, "mean_absolute_difference_as_percent_of_the_mean_size": 39.9, "mean_absolute_difference_in_changes_between_members_as_percent_of_their_mean_size": 66.7}}}]}